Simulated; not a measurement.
{"formula": "Na2AlUS5", "space_group": "Cmc2_1", "property": "electric field gradients and quadrupole couplings", "method": {"name": "r²SCAN", "program": "dft", "known_error": "In our tests on 74 crystals, none a known magnet or with a U, 83 quadrupole couplings lay typically 10% from the measured ones, but small ones can be far off, and in four salts with nearly degenerate d orbitals Fe's Mössbauer splittings were mostly 1.6 to 3 times too large."}, "notes": ["The gradients are for atoms at rest. Vzz is the tensor's principal value of largest size. A coupling is the size of eQVzz/h, for the isotope's tabulated quadrupole moment Q (Stone, IAEA, INDC(NDS)-0833, 2021). A site's number counts its element's sites in the structure's order.", "Spin–orbit coupling is left out, which can move the gradients at and beside U. In our tests it moved some heavy elements' by next to nothing, and Bi's in Bi₂Se₃ by over half.", "The gradients are those of the magnetic state, whose order, uneven filling of the orbitals or slight distortion can give a site a gradient or an asymmetry that the structure's symmetry forbids. Where it makes a site's atoms differ, the largest is given. An NQR line leaves out the hyperfine field of that order, which would split it.", "The remaining notes are on the crystal's structure and ground state.", "A partly filled 5f shell has several states in r²SCAN, and a calculation can end in one that is up to 0.1 eV per atom above the lowest, with another gap and another ranking of the magnetic orders.", "The ground state's moments on uranium are the spins alone, without the orbital moments that spin–orbit coupling brings. The real moments on uranium, and their order, may be quite different, or they may vanish.", "r²SCAN puts the filled 5f levels of uranium too high and the empty ones too low, so the real gap may be much wider than r²SCAN's.", "With spin–orbit coupling a gap in r²SCAN is usually too narrow, so it needn't be nearer the real one than the gap without.", "r²SCAN can choose the wrong magnetic order, or give one to a crystal that really has none."], "caution": "Some of these results are doubtful; see the notes after them.", "structure": {"cell": {"a": 3.934, "b": 16.875, "c": 13.096}, "sites": [["Na", "4a", 0, 0.0811, 0], ["Na", "4a", 0, 0.105, 0.3184], ["Al", "4a", 0, 0.428, 0.2413], ["U", "4a", 0, 0.2251, 0.6236], ["S", "4a", 0, 0.063, 0.6411], ["S", "4a", 0, 0.279, 0.9934], ["S", "4a", 0, 0.2918, 0.2633], ["S", "4a", 0, 0.3689, 0.6501], ["S", "4a", 0, 0.4943, 0.3806]], "relaxed_in": "r²SCAN", "starting_structure": "a calculated one from the Alexandria database"}, "values": {"sites": {"Na1": {"Vzz_1e21_V_per_m2": 1.23, "asymmetry": 0.17, "isotope": "23Na", "quadrupole_coupling_size_MHz": 3.1, "highest_NQR_line_MHz": 1.56}, "Na2": {"Vzz_1e21_V_per_m2": 1.07, "asymmetry": 0.07, "isotope": "23Na", "quadrupole_coupling_size_MHz": 2.69, "highest_NQR_line_MHz": 1.35}, "Al": {"Vzz_1e21_V_per_m2": -3.43, "asymmetry": 0.28, "Vzz_axis": "towards a neighbouring S", "isotope": "27Al", "quadrupole_coupling_size_MHz": 12.2, "highest_NQR_line_MHz": 3.6}, "U": {"Vzz_1e21_V_per_m2": null}, "S1": {"Vzz_1e21_V_per_m2": 6.28, "asymmetry": 0.23, "isotope": "33S", "quadrupole_coupling_size_MHz": 10.5, "highest_NQR_line_MHz": 5.31}, "S2": {"Vzz_1e21_V_per_m2": -0.85, "asymmetry": 0.89, "isotope": "33S", "quadrupole_coupling_size_MHz": 1.43, "highest_NQR_line_MHz": 0.804}, "S3": {"Vzz_1e21_V_per_m2": 2.57, "asymmetry": 0.09, "isotope": "33S", "quadrupole_coupling_size_MHz": 4.31, "highest_NQR_line_MHz": 2.16}, "S4": {"Vzz_1e21_V_per_m2": -1.94, "asymmetry": 0.67, "isotope": "33S", "quadrupole_coupling_size_MHz": 3.26, "highest_NQR_line_MHz": 1.75}, "S5": {"Vzz_1e21_V_per_m2": 7.6, "asymmetry": 0.28, "isotope": "33S", "quadrupole_coupling_size_MHz": 12.8, "highest_NQR_line_MHz": 6.46}}}, "ground_state": {"method": "r²SCAN", "program": "dft", "energy_above_hull_meV_per_atom": 89, "magnetic_order": "antiferromagnetic"}, "notes_on_the_results": {"notes": ["In 10²¹ V/m², Vzz comes out as +16.9 (asymmetry 0.80) at U. That isn't given as a value, since the f shell may be partly filled, and this calculation can't be relied on for which of its orbitals are filled.", "By Löwdin's projections, Al's p orbital along the axis of Vzz holds 0.58 electrons, and the two across it 0.53 each on average. These counts move charge from anions to cations, so they compare only between sites with like neighbours, and to about 0.03 electron. In our tests an imbalance of under 0.2 electron followed the gradient poorly.", "Where the asymmetry is near 1, Vzz's sign and axis say little."]}, "run_times": {"this_property": ["r²SCAN single point with electric field gradients (36 atoms, 72 k-points, spin-polarised): 1.9 min on 16 vCPUs (Intel Xeon).", "r²SCAN single point (36 atoms, 72 k-points, spin-polarised): 3.8 min on 16 vCPUs (Intel Xeon).", "Together these used 90 vCPU-minutes."]}}